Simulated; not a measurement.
{"series": "The ions of TaHFₙ, in the gas", "what_changes": "the number of F ligands, n", "about": "These values are gathered from the members' own records, and the series may have further members that aren't given here. A pair of members is compared in the methods that have both. The methods disagree on it if two put it in opposite orders, each by more than any stated margin, and it's otherwise too close to tell if one is within that margin. Signs are counted likewise. A percentage is null where the mean size is within the margin. Agreement between methods doesn't show that they're right.", "quantities": [{"quantity": "the vertical ionisation energy, in eV", "methods_and_checks": ["Single points in PySCF, in a triple-zeta basis with diffuse functions (quadruple zeta for CCSD(T)), on ωB97X-D3(BJ) structures, with a shared spin–orbit shift and, unless the value is vertical, zero-point energy. A member may never have been made. The check that follows covers only the members that are marked as within it. On 24 measured vertical ionisation energies of transition metals' compounds (d⁰ and d¹⁰ halides and oxides, metallocenes and two carbonyls), ωB97M-V is off by a mean of 0.22 eV (2.3%), which passes the limit of 5% that was set beforehand, as do its trends."], "members": [{"member": "TaH", "note": "The methods disagree on the spin of TaH: the quintet is lower in PBE0-D3(BJ) and r²SCAN-D4, by up to 0.21 eV. The relaxed TaH is taken as the triplet in every method. The spin–orbit shift, which is only rough for a transition metal's ions, is 0.16 eV for this value.", "ωB97M-V": 7.33, "PBE0-D3(BJ)": 7.09, "r²SCAN-D4": 7.21, "B2GP-PLYP-D3(BJ)": 7.22, "CCSD(T)": 7.32}, {"member": "TaHF", "note": "The doublet of TaHF lies too close to its quartet to be sure of its spin.", "ωB97M-V": 7.84, "PBE0-D3(BJ)": 7.95, "r²SCAN-D4": 7.91, "B2GP-PLYP-D3(BJ)": 7.8, "CCSD(T)": 7.85}, {"member": "TaHF2", "note": "The singlet of TaHF2 lies too close to its triplet to be sure of its spin.", "ωB97M-V": 8.44, "PBE0-D3(BJ)": 8.52, "r²SCAN-D4": 8.46, "B2GP-PLYP-D3(BJ)": 8.39, "CCSD(T)": 8.41}, {"member": "TaHF3", "ωB97M-V": 8.56, "PBE0-D3(BJ)": 8.55, "r²SCAN-D4": 8.47, "B2GP-PLYP-D3(BJ)": 8.46, "CCSD(T)": 8.45}, {"member": "TaHF4", "ωB97M-V": 12.94, "PBE0-D3(BJ)": 12.69, "r²SCAN-D4": 12.44, "B2GP-PLYP-D3(BJ)": 12.76, "CCSD(T)": 12.86}], "agreement": {"margin": 0.05, "all methods": {"on_each_member's_sign": {"agree": 5, "disagree": 0}, "on_each_pair's_order": {"agree": 9, "disagree": 0, "too_close_to_tell": 1}}, "PBE0-D3(BJ) against ωB97M-V": {"on_each_member's_sign": {"agree": 5, "disagree": 0}, "on_each_pair's_order": {"agree": 9, "disagree": 0, "too_close_to_tell": 1}, "mean_difference": -0.062, "mean_absolute_difference_as_percent_of_the_mean_size": 1.5, "mean_absolute_difference_in_changes_between_members_as_percent_of_their_mean_size": 8.7}, "r²SCAN-D4 against ωB97M-V": {"on_each_member's_sign": {"agree": 5, "disagree": 0}, "on_each_pair's_order": {"agree": 9, "disagree": 0, "too_close_to_tell": 1}, "mean_difference": -0.124, "mean_absolute_difference_as_percent_of_the_mean_size": 1.8, "mean_absolute_difference_in_changes_between_members_as_percent_of_their_mean_size": 10.7}, "B2GP-PLYP-D3(BJ) against ωB97M-V": {"on_each_member's_sign": {"agree": 5, "disagree": 0}, "on_each_pair's_order": {"agree": 10, "disagree": 0}, "mean_difference": -0.096, "mean_absolute_difference_as_percent_of_the_mean_size": 1.1, "mean_absolute_difference_in_changes_between_members_as_percent_of_their_mean_size": 2.8}, "CCSD(T) against ωB97M-V": {"on_each_member's_sign": {"agree": 5, "disagree": 0}, "on_each_pair's_order": {"agree": 9, "disagree": 0, "too_close_to_tell": 1}, "mean_difference": -0.044, "mean_absolute_difference_as_percent_of_the_mean_size": 0.5, "mean_absolute_difference_in_changes_between_members_as_percent_of_their_mean_size": 2.6}}}, {"quantity": "the adiabatic ionisation energy, in eV", "methods_and_checks": ["Single points in PySCF, in a triple-zeta basis with diffuse functions (quadruple zeta for CCSD(T)), on ωB97X-D3(BJ) structures, with a shared spin–orbit shift and, unless the value is vertical, zero-point energy. A member may never have been made. Each ion has the lowest form that any start reached. Other isomers weren't searched for, and may lie lower. The check that follows covers only the members that are marked as within it. On 23 measured adiabatic ionisation energies of transition metals' compounds (small oxides, carbonyls, Cp compounds and three monofluorides), ωB97M-V is off by a mean of 0.22 eV (2.9%), which passes the limit of 5% that was set beforehand, as do its trends."], "members": [{"member": "TaH", "note": "The methods disagree on the spin of TaH: the quintet is lower in PBE0-D3(BJ) and r²SCAN-D4, by up to 0.21 eV. The relaxed TaH is taken as the triplet in every method. The spin–orbit shift, which is only rough for a transition metal's ions, is 0.16 eV for this value.", "ωB97M-V": 7.33, "PBE0-D3(BJ)": 7.09, "r²SCAN-D4": 7.21, "B2GP-PLYP-D3(BJ)": 7.22, "CCSD(T)": 7.32}, {"member": "TaHF", "note": "The doublet of TaHF lies too close to its quartet to be sure of its spin.", "ωB97M-V": 7.51, "PBE0-D3(BJ)": 7.6, "r²SCAN-D4": 7.56, "B2GP-PLYP-D3(BJ)": 7.5, "CCSD(T)": 7.56}, {"member": "TaHF2", "note": "The singlet of TaHF2 lies too close to its triplet to be sure of its spin.", "ωB97M-V": 8.12, "PBE0-D3(BJ)": 8.16, "r²SCAN-D4": 8.1, "B2GP-PLYP-D3(BJ)": 8.1, "CCSD(T)": 8.16}, {"member": "TaHF3", "ωB97M-V": 7.68, "PBE0-D3(BJ)": 7.65, "r²SCAN-D4": 7.6, "B2GP-PLYP-D3(BJ)": 7.61, "CCSD(T)": 7.64}, {"member": "TaHF4", "note": "TaHF4⁺ has 1 stretched or broken Ta–H bond (2.98 Å) and 1 new F–H contact at a bonding distance (0.94 Å). So this value isn't comparable with an intact ion's.", "ωB97M-V": 10.12, "PBE0-D3(BJ)": 10.1, "r²SCAN-D4": 10.2, "B2GP-PLYP-D3(BJ)": 10.15, "CCSD(T)": 10.13}], "agreement": {"margin": 0.05, "all methods": {"on_each_member's_sign": {"agree": 5, "disagree": 0}, "on_each_pair's_order": {"agree": 9, "disagree": 0, "too_close_to_tell": 1}}, "PBE0-D3(BJ) against ωB97M-V": {"on_each_member's_sign": {"agree": 5, "disagree": 0}, "on_each_pair's_order": {"agree": 9, "disagree": 0, "too_close_to_tell": 1}, "mean_difference": -0.032, "mean_absolute_difference_as_percent_of_the_mean_size": 1.0, "mean_absolute_difference_in_changes_between_members_as_percent_of_their_mean_size": 11.8}, "r²SCAN-D4 against ωB97M-V": {"on_each_member's_sign": {"agree": 5, "disagree": 0}, "on_each_pair's_order": {"agree": 9, "disagree": 0, "too_close_to_tell": 1}, "mean_difference": -0.018, "mean_absolute_difference_as_percent_of_the_mean_size": 0.9, "mean_absolute_difference_in_changes_between_members_as_percent_of_their_mean_size": 8.6}, "B2GP-PLYP-D3(BJ) against ωB97M-V": {"on_each_member's_sign": {"agree": 5, "disagree": 0}, "on_each_pair's_order": {"agree": 10, "disagree": 0}, "mean_difference": -0.036, "mean_absolute_difference_as_percent_of_the_mean_size": 0.6, "mean_absolute_difference_in_changes_between_members_as_percent_of_their_mean_size": 5.5}, "CCSD(T) against ωB97M-V": {"on_each_member's_sign": {"agree": 5, "disagree": 0}, "on_each_pair's_order": {"agree": 10, "disagree": 0}, "mean_difference": 0.01, "mean_absolute_difference_as_percent_of_the_mean_size": 0.4, "mean_absolute_difference_in_changes_between_members_as_percent_of_their_mean_size": 3.7}}}, {"quantity": "the adiabatic electron affinity, in eV", "methods_and_checks": ["Single points in PySCF, in a triple-zeta basis with diffuse functions (quadruple zeta for CCSD(T)), on ωB97X-D3(BJ) structures, with a shared spin–orbit shift and, unless the value is vertical, zero-point energy. A member may never have been made. Each ion has the lowest form that any start reached. Other isomers weren't searched for, and may lie lower. The check that follows covers only the members that are marked as within it. On 36 measured adiabatic electron affinities of transition metals' compounds (mostly oxides and carbonyls, with only two halides), ωB97M-V is off by a mean of 0.20 eV (9.8%), which passes the limit of 12% that was set beforehand, as do its trends."], "members": [{"member": "TaH", "note": "The methods disagree on the spin of TaH: the quintet is lower in PBE0-D3(BJ) and r²SCAN-D4, by up to 0.21 eV. The relaxed TaH is taken as the triplet in every method.", "ωB97M-V": 0.7, "PBE0-D3(BJ)": 0.89, "r²SCAN-D4": 0.77, "B2GP-PLYP-D3(BJ)": 0.65, "CCSD(T)": 0.79}, {"member": "TaHF", "note": "The doublet of TaHF lies too close to its quartet to be sure of its spin. In the reference determinant of B2GP-PLYP-D3(BJ), TaHF⁻ is a mixture of spins (⟨S²⟩ is 2.18, against 2.00 for a pure triplet), which makes B2GP-PLYP-D3(BJ) less sure.", "ωB97M-V": 1.17, "PBE0-D3(BJ)": 0.95, "r²SCAN-D4": 0.87, "B2GP-PLYP-D3(BJ)": 1.07, "CCSD(T)": 1.21}, {"member": "TaHF2", "note": "The singlet of TaHF2 lies too close to its triplet to be sure of its spin.", "ωB97M-V": 0.84, "PBE0-D3(BJ)": 0.74, "r²SCAN-D4": 0.75, "B2GP-PLYP-D3(BJ)": 0.85, "CCSD(T)": 0.96}, {"member": "TaHF3", "ωB97M-V": 1.24, "PBE0-D3(BJ)": 1.06, "r²SCAN-D4": 1.01, "B2GP-PLYP-D3(BJ)": 1.22, "CCSD(T)": 1.34}, {"member": "TaHF4", "ωB97M-V": 1.21, "PBE0-D3(BJ)": 1.1, "r²SCAN-D4": 1.04, "B2GP-PLYP-D3(BJ)": 1.11, "CCSD(T)": 1.17}], "agreement": {"margin": 0.05, "all methods": {"on_each_member's_sign": {"agree": 5, "disagree": 0}, "on_each_pair's_order": {"agree": 7, "disagree": 1, "too_close_to_tell": 2}}, "PBE0-D3(BJ) against ωB97M-V": {"on_each_member's_sign": {"agree": 5, "disagree": 0}, "on_each_pair's_order": {"agree": 7, "disagree": 1, "too_close_to_tell": 2}, "mean_difference": -0.084, "mean_absolute_difference_as_percent_of_the_mean_size": 15.5, "mean_absolute_difference_in_changes_between_members_as_percent_of_their_mean_size": 62.1}, "r²SCAN-D4 against ωB97M-V": {"on_each_member's_sign": {"agree": 5, "disagree": 0}, "on_each_pair's_order": {"agree": 7, "disagree": 0, "too_close_to_tell": 3}, "mean_difference": -0.144, "mean_absolute_difference_as_percent_of_the_mean_size": 16.7, "mean_absolute_difference_in_changes_between_members_as_percent_of_their_mean_size": 60.7}, "B2GP-PLYP-D3(BJ) against ωB97M-V": {"on_each_member's_sign": {"agree": 5, "disagree": 0}, "on_each_pair's_order": {"agree": 8, "disagree": 0, "too_close_to_tell": 2}, "mean_difference": -0.052, "mean_absolute_difference_as_percent_of_the_mean_size": 5.4, "mean_absolute_difference_in_changes_between_members_as_percent_of_their_mean_size": 20.7}, "CCSD(T) against ωB97M-V": {"on_each_member's_sign": {"agree": 5, "disagree": 0}, "on_each_pair's_order": {"agree": 8, "disagree": 0, "too_close_to_tell": 2}, "mean_difference": 0.062, "mean_absolute_difference_as_percent_of_the_mean_size": 7.6, "mean_absolute_difference_in_changes_between_members_as_percent_of_their_mean_size": 26.2}}}, {"quantity": "the peak of the total cross section for ionisation by electrons, in Å²", "methods_and_checks": ["The binary-encounter-Bethe (BEB) model, on PySCF's Hartree–Fock orbitals with its threshold moved to DFT's ionisation energy, or on G₀W₀'s levels from ωB97X-D3(BJ). Both have core potentials beyond Ne. On 1 measured peak cross section of a transition metal's compound, BEB on Hartree–Fock's levels is off by 0.30 Å² (2.0%), but that is too few to judge."], "members": [{"member": "TaH", "note": "The methods disagree on the spin of TaH: the quintet is lower in PBE0-D3(BJ) and r²SCAN-D4, by up to 0.21 eV. The relaxed TaH is taken as the triplet in every method.", "BEB on Hartree–Fock's levels": 6.77, "BEB on G₀W₀'s levels": 8.09}, {"member": "TaHF", "note": "The doublet of TaHF lies too close to its quartet to be sure of its spin.", "BEB on Hartree–Fock's levels": 6.66, "BEB on G₀W₀'s levels": 7.63}, {"member": "TaHF2", "note": "The singlet of TaHF2 lies too close to its triplet to be sure of its spin.", "BEB on Hartree–Fock's levels": 6.69, "BEB on G₀W₀'s levels": 7.8}, {"member": "TaHF3", "BEB on Hartree–Fock's levels": 6.98, "BEB on G₀W₀'s levels": 8.32}, {"member": "TaHF4", "BEB on Hartree–Fock's levels": 7.31, "BEB on G₀W₀'s levels": 8.83}], "agreement": {"BEB on G₀W₀'s levels against BEB on Hartree–Fock's levels": {"on_each_member's_sign": {"agree": 5, "disagree": 0}, "on_each_pair's_order": {"agree": 10, "disagree": 0}, "mean_difference": 1.25, "mean_absolute_difference_as_percent_of_the_mean_size": 18.2, "mean_absolute_difference_in_changes_between_members_as_percent_of_their_mean_size": 83.6}}}, {"quantity": "the mean static electronic polarisability, in Å³", "methods_and_checks": ["ωB97M-V without its VV10 term, in PySCF, with all electrons in x2c-TZVPPall and diffuse functions. The polarisability is the electronic part alone, from the dipole in small static fields. The check that follows covers only the members that are marked as within it. On 16 measured polarisabilities (of hydrides, halides, three metallocenes and OsO4), ωB97M-V is off by a mean of 0.31 Å³ (3.6%), which passes the limit of 6% that was set beforehand, as do its trends."], "members": [{"member": "TaH", "note": "The methods disagree on the spin of TaH: the quintet is lower in PBE0-D3(BJ) and r²SCAN-D4, by up to 0.21 eV. The relaxed TaH is taken as the triplet in every method.", "ωB97M-V": 11.5}, {"member": "TaHF", "note": "The doublet of TaHF lies too close to its quartet to be sure of its spin.", "ωB97M-V": 8.54}, {"member": "TaHF2", "note": "The singlet of TaHF2 lies too close to its triplet to be sure of its spin.", "ωB97M-V": 6.95}, {"member": "TaHF3", "ωB97M-V": 6.28}, {"member": "TaHF4", "ωB97M-V": 6.16}]}]}